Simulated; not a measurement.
{"formula": "GdYH2I4", "space_group": "P-6m2", "property": "band gap", "method": {"name": "HSE06, without phonons or spin–orbit coupling, but for the values that name the coupling", "program": "dft", "known_error": "In our tests on 150 semiconductors to which it gave 1 to 4 eV, HSE06 missed the measured gap by 0.3 eV on average, and was up to about 1 eV too narrow in ionic ones."}, "notes": ["Whether the gap is direct is judged in the zone of the magnetic cell, which is 4 times as large as the crystal's primitive cell and folds its bands.", "That is with the moments along c, and is only an estimate, since a magnet's band edges may be other states in the two methods.", "The remaining notes are on the crystal's structure and ground state.", "r²SCAN+rVV10 can choose the wrong magnetic order, or give one to a crystal that really has none."], "caution": "The crystal's structure or ground state is in some doubt; see the notes after the results.", "structure": {"cell": {"a": 4.003, "c": 15.452}, "sites": [["Gd", "1a", 0, 0, 0], ["Y", "1b", 0, 0, 0.5], ["H", "1c", "1/3", "2/3", 0], ["H", "1f", "2/3", "1/3", 0.5], ["I", "2h", "1/3", "2/3", 0.3637], ["I", "2i", "2/3", "1/3", 0.1377]], "relaxed_in": "r²SCAN+rVV10", "starting_structure": "a calculated one from the Open Quantum Materials Database"}, "values": {"band_gap_eV": 3.66, "gap_type": "indirect", "least_direct_gap_eV": 3.84, "band_gap_with_spin_orbit_eV": 3.36}, "ground_state": {"method": "r²SCAN+rVV10", "program": "dft", "energy_above_hull_meV_per_atom": 0, "band_gap_eV": 2.7, "band_gap_with_spin_orbit_eV": 2.4, "magnetic_order": "antiferromagnetic"}, "notes_on_the_results": {"notes": ["The gap with spin–orbit coupling is HSE06's, less the 0.30 eV that the coupling takes from the gap in r²SCAN+rVV10 on this structure.", "The remaining notes are on the crystal's structure and ground state.", "The ground state's band edges weren't searched for again with spin–orbit coupling, so its gap with that may be too wide."]}, "run_times": {"this_property": ["HSE06 single point with band energies (32 atoms, 9 k-points, bands at 6 k-points, spin-polarised): 5.2 min on 32 vCPUs (Intel Xeon)."]}}